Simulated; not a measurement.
{"material": "amorphous SiO₂/largely crystalline HfO₂ with an oxide layer of V, at 10.9×10¹⁴ cations/cm²", "family": "thinner and thicker dipole layers between amorphous silica and largely crystalline hafnia", "design": {"dopant": "V", "codopant": null, "share": 50, "cations": 12}, "added_cations_1e14_per_cm2": {"V": 10.88}, "method": "Learned potentials made this structure. NEP89 quenched the two films, and PET-MAD relaxed them, and then, with every mass set to 25 u, melted the middle of the stack at 5000 K, held it at 3200 K for 4.5 ps, cooled it to 1400 K in 9 ps and then to 100 K, and relaxed it. r²SCAN at 500 eV (PAW, Γ point, dipole correction) then relaxed it for up to 12 steps, towards 0.12 eV/Å. Atoms tagged 0 stayed where the potentials put them, and those tagged 2 moved as one body. The undoped stacks' and crystalline oxides' values were calculated beforehand in the DFT code, with the same PAW files. A threshold shift is the vacuum step of a blank, which is the same stack with a layer of HfO₂, less this stack's. Each film's order is measured by the strongest Bragg peak of its outermost 12 cations, which is 1 in a perfect crystal. With only that many atoms, even a glass has a sizeable peak by chance. They are mostly atoms that are held during the melt, so either film can be less ordered nearer the layer. A cell counts only if a chain of bonds to oxygen joins the silica to the hafnia. By our own rule, a bond is within 1.25 times the sum of two covalent radii, or 3.1 Å for Ag, Cd, Hg, Tl, Pb, Bi and Po. This test wasn't applied to the blank's cells, or to those of the check against measurements. The blank's layer has as many cations as this one. What HSE06 adds to the blank is taken from a blank with eight.", "check_against_measurements": "At this dose the method failed its check. With La, Al and Y, mean shifts from the blank were 0.37 V off, where predicting no shift gives 0.29, though the three came out in the measured order. From the stack with no layer, which wasn't the check's zero, they were 0.20 V off. The measured values were interpolated or scaled from other doses, and the other elements and quantities are unchecked at this one. No measured shift was compared for V.", "limits": "There is no silicon channel, gate metal or fixed charge, and the layer was put at the interface by hand. The potentials have no explicit long-range electrostatics. PET-MAD's energies favour large dipoles more than r²SCAN's do, so it probably exaggerates differences between layers. The slab's free faces can set its gap. The melt's height is fixed by an assumed volume for each oxide, which the added thickness mostly repeats.", "zero_of_the_shifts": "The blank only adds HfO₂ to HfO₂, which should shift nothing, yet its vacuum step lies 0.41 ± 0.05 V from that of the stack with no layer, for an unknown cause. So the zero of these shifts is unsure by about that much, and those from the blank were mostly more negative than the measured ones.", "threshold_shift_of_all_cells_V": {"mean": -0.652, "standard_error": 0.079, "cells": 111, "mean_from_the_stack_with_no_layer": -0.259}, "r2SCAN": {"vacuum_step_hafnia_less_silica_eV": -1.888, "slab_gap_eV": 2.484, "highest_filled_state_shares": {"O": 0.95, "Si": 0.0, "Hf": 0.04, "V": 0.01}, "lowest_empty_state_shares": {"O": 0.24, "Si": 0.0, "Hf": 0.03, "V": 0.73}, "threshold_shift_V": 0.858, "largest_force_left_eV_per_angstrom": 0.103, "dopants": {"V": {"effective_coordination_number": 3.74, "oxygen_bond_angstrom": 1.71, "share_of_its_oxygens_on_Si": 0.16, "share_of_its_oxygens_on_Hf": 0.59}}, "strongest_Bragg_peak_of_the_outermost": {"Hf": 1.0, "Si": 0.47}, "fewest_bonds_to_cut_to_part_the_films": 6, "Si_O_Si_bridges": 43, "oxygens_on_one_Si": 10, "O_O_bonds": 0}, "structure_from_the_learned_potentials": {"cell_angstrom": [10.5, 10.5, 32.0], "elements": "O Si O Si O O Si Si O Si O Si O O O O Si O O O O Si Si O O O Si O O O O O Si O O O O Si O O O O Si O O Si Si Si O O O Si O O Si O O O O O O Si Si O O O O O Si Si Si Si O Hf O O Hf O O O Hf Hf O O O Hf O Hf O Hf O O Hf O O O O Hf O O O O O Hf Hf O O Hf Hf O O Hf Hf O Hf O O Hf O O O O O O O O Hf O Hf O Hf O O O O O O Hf O O O Hf Hf Hf O O O O O O V O O O V O V V O O O O V O O O V O O O V O O V O O O V O V V O O O O V", "tags": "001110000111110001010111100110010101011101101011111100110110000000000011112222222112121111212222121111112121222222222121111222211122121211112111111111111111111111111111111111111111111111", "positions_angstrom": [[10.264, 2.8, 5.539], [2.263, 7.018, 7.083], [3.944, 3.585, 10.875], [7.057, 9.639, 15.285], [3.86, 7.653, 10.852], [3.798, 2.827, 8.328], [10.419, 5.594, 7.579], [8.931, 3.667, 6.048], [3.517, 6.931, 6.08], [4.246, 7.203, 12.35], [4.304, 1.0, 10.142], [3.511, 2.389, 9.862], [7.908, 3.996, 10.351], [6.207, 9.856, 11.047], [2.628, 7.058, 8.664], [5.298, 7.05, 7.904], [6.586, 6.3, 8.496], [7.185, 9.719, 13.656], [7.691, 7.498, 8.561], [8.755, 6.486, 10.715], [1.378, 5.684, 6.9], [1.408, 1.433, 11.625], [5.936, 9.61, 12.633], [9.331, 2.076, 9.888], [0.781, 0.012, 11.196], [4.754, 1.205, 6.387], [3.985, 2.627, 6.724], [6.776, 1.652, 9.953], [2.614, 1.362, 12.701], [5.816, 10.239, 8.357], [1.142, 0.468, 6.169], [5.497, 8.05, 12.825], [9.658, 3.0, 8.609], [4.801, 0.125, 13.136], [2.437, 2.69, 6.175], [2.906, 7.479, 13.247], [10.167, 6.987, 8.355], [7.534, 5.422, 11.006], [1.967, 2.13, 10.267], [8.034, 2.158, 12.275], [7.506, 3.908, 5.261], [1.266, 8.087, 10.58], [5.785, 0.389, 9.861], [3.308, 9.922, 7.479], [7.45, 7.686, 22.664], [5.055, 7.336, 6.317], [0.535, 9.43, 10.034], [9.041, 7.484, 9.445], [6.302, 5.893, 10.04], [7.823, 10.294, 18.73], [9.472, 8.968, 9.921], [3.195, 4.655, 11.83], [1.452, 8.335, 6.575], [1.031, 9.946, 8.576], [2.468, 7.088, 10.238], [0.2, 2.303, 12.271], [5.306, 8.948, 6.093], [2.251, 5.62, 10.912], [7.153, 5.16, 12.536], [5.923, 6.235, 5.451], [10.247, 4.506, 8.761], [1.723, 9.815, 7.154], [6.281, 4.722, 6.023], [6.855, 5.044, 7.512], [4.933, 3.802, 6.095], [8.547, 2.899, 7.43], [9.44, 5.187, 6.358], [0.447, 2.175, 8.024], [0.943, 2.064, 6.454], [4.836, 10.209, 7.052], [3.971, 1.434, 13.608], [7.973, 2.421, 10.699], [4.248, 5.148, 17.308], [2.338, 6.807, 22.659], [0.594, 6.422, 26.675], [0.589, 8.864, 26.737], [9.344, 2.476, 26.314], [2.34, 6.471, 24.716], [4.09, 6.421, 26.674], [2.341, 1.224, 24.732], [2.34, 7.717, 26.306], [9.045, 1.28, 19.046], [2.516, 9.543, 14.853], [9.34, 9.196, 24.923], [0.965, 0.885, 15.906], [5.843, 2.476, 26.314], [4.105, 0.092, 23.094], [5.874, 1.065, 22.634], [7.54, 5.169, 23.005], [3.985, 4.148, 21.285], [5.838, 6.475, 24.716], [4.001, 7.885, 22.554], [0.593, 5.059, 25.198], [2.341, 3.942, 24.917], [7.592, 8.864, 26.739], [0.591, 3.621, 26.733], [0.712, 0.324, 23.068], [9.341, 7.72, 26.307], [2.331, 0.879, 20.578], [4.512, 2.483, 22.278], [1.229, 5.925, 14.791], [7.631, 0.048, 23.102], [10.271, 2.863, 22.546], [9.062, 6.543, 22.541], [4.091, 10.311, 25.215], [3.939, 7.523, 18.656], [9.344, 6.472, 24.72], [0.616, 4.192, 21.395], [7.592, 10.312, 25.217], [5.843, 3.947, 24.919], [7.592, 1.179, 26.691], [2.342, 2.474, 26.315], [0.591, 10.311, 25.215], [9.345, 3.942, 24.915], [7.594, 5.058, 25.196], [0.594, 1.177, 26.691], [4.089, 8.862, 26.735], [9.35, 1.133, 22.569], [4.092, 1.176, 26.69], [0.323, 8.25, 14.47], [4.13, 5.315, 23.059], [3.427, 3.731, 19.382], [5.998, 0.672, 20.669], [5.842, 9.2, 24.927], [7.595, 3.621, 26.729], [5.842, 1.228, 24.732], [5.84, 7.718, 26.306], [2.173, 3.854, 16.174], [5.008, 6.955, 16.387], [6.094, 8.411, 20.202], [4.091, 5.058, 25.198], [2.34, 9.197, 24.924], [0.525, 5.498, 23.051], [9.342, 1.223, 24.734], [5.14, 10.242, 18.288], [7.589, 6.424, 26.669], [6.352, 3.848, 20.895], [2.523, 1.29, 22.589], [8.308, 2.339, 17.517], [2.645, 1.802, 17.79], [4.09, 3.619, 26.731], [6.157, 4.217, 13.972], [1.92, 7.843, 18.012], [5.667, 6.855, 22.658], [0.698, 2.996, 19.621], [8.802, 6.575, 15.478], [1.893, 5.689, 18.224], [2.357, 4.105, 13.109], [2.284, 5.576, 21.119], [0.624, 8.053, 22.453], [2.059, 8.001, 14.659], [9.156, 4.963, 21.147], [0.118, 7.74, 17.195], [9.729, 10.358, 20.907], [1.443, 4.334, 14.66], [6.751, 0.673, 15.779], [0.009, 8.763, 20.965], [5.38, 7.071, 19.387], [7.453, 2.546, 22.889], [6.304, 6.664, 18.046], [8.504, 9.237, 15.902], [10.399, 3.601, 14.489], [6.238, 10.056, 19.411], [0.381, 0.627, 18.613], [9.474, 0.987, 14.243], [5.912, 8.614, 15.787], [9.634, 7.891, 15.766], [2.975, 7.359, 16.12], [7.846, 3.144, 14.626], [3.598, 1.322, 15.185], [2.887, 4.403, 17.812], [4.888, 2.782, 13.444], [5.201, 5.979, 20.75], [7.77, 3.714, 21.666], [9.316, 7.645, 20.706], [5.519, 5.744, 14.999], [2.436, 9.651, 17.406], [1.646, 1.616, 19.181], [2.267, 3.212, 22.039], [7.278, 2.304, 16.094], [9.424, 2.354, 13.492], [1.242, 8.497, 19.828], [4.428, 5.576, 12.44], [5.948, 3.202, 16.223], [8.574, 2.261, 20.692], [2.438, 0.557, 16.325]]}, "structure_after_r2SCAN": {"cell_angstrom": [10.5, 10.5, 32.0], "elements": "O Si O Si O O Si Si O Si O Si O O O O Si O O O O Si Si O O O Si O O O O O Si O O O O Si O O O O Si O O Si Si Si O O O Si O O Si O O O O O O Si Si O O O O O Si Si Si Si O Hf O O Hf O O O Hf Hf O O O Hf O Hf O Hf O O Hf O O O O Hf O O O O O Hf Hf O O Hf Hf O O Hf Hf O Hf O O Hf O O O O O O O O Hf O Hf O Hf O O O O O O Hf O O O Hf Hf Hf O O O O O O V O O O V O V V O O O O V O O O V O O O V O O V O O O V O V V O O O O V", "tags": "001110000111110001010111100110010101011101101011111100110110000000000011112222222112121111212222121111112121222222222121111222211122121211112111111111111111111111111111111111111111111111", "positions_angstrom": [[10.264, 2.8, 5.539], [2.263, 7.018, 7.083], [3.97, 3.646, 10.844], [7.057, 9.851, 15.239], [3.91, 7.692, 10.812], [3.798, 2.827, 8.328], [10.419, 5.594, 7.579], [8.931, 3.667, 6.048], [3.517, 6.931, 6.08], [4.303, 7.289, 12.319], [4.313, 1.032, 10.151], [3.521, 2.423, 9.864], [7.933, 4.031, 10.4], [6.268, 9.918, 11.007], [2.628, 7.058, 8.664], [5.298, 7.05, 7.904], [6.586, 6.3, 8.496], [7.234, 9.842, 13.616], [7.691, 7.498, 8.561], [8.776, 6.518, 10.709], [1.378, 5.684, 6.9], [1.429, 1.468, 11.636], [5.994, 9.7, 12.589], [9.327, 2.087, 9.89], [0.812, 0.045, 11.195], [4.754, 1.205, 6.387], [3.985, 2.627, 6.724], [6.764, 1.723, 9.917], [2.655, 1.424, 12.696], [5.816, 10.239, 8.357], [1.142, 0.468, 6.169], [5.561, 8.136, 12.779], [9.658, 3.0, 8.609], [4.872, 0.235, 13.082], [2.437, 2.69, 6.175], [2.98, 7.62, 13.209], [10.167, 6.987, 8.355], [7.554, 5.472, 11.012], [1.978, 2.186, 10.286], [8.052, 2.144, 12.259], [7.506, 3.908, 5.261], [1.302, 8.13, 10.594], [5.795, 0.438, 9.834], [3.308, 9.922, 7.479], [7.163, 8.087, 22.51], [5.055, 7.336, 6.317], [0.546, 9.457, 10.04], [9.048, 7.507, 9.432], [6.308, 5.901, 10.043], [7.594, 10.848, 18.686], [9.489, 8.984, 9.923], [3.231, 4.71, 11.808], [1.452, 8.335, 6.575], [1.031, 9.946, 8.576], [2.497, 7.137, 10.232], [0.217, 2.313, 12.304], [5.306, 8.948, 6.093], [2.278, 5.681, 10.924], [7.167, 5.281, 12.547], [5.923, 6.235, 5.451], [10.247, 4.506, 8.761], [1.723, 9.815, 7.154], [6.281, 4.722, 6.023], [6.855, 5.044, 7.512], [4.933, 3.802, 6.095], [8.547, 2.899, 7.43], [9.44, 5.187, 6.358], [0.447, 2.175, 8.024], [0.943, 2.064, 6.454], [4.836, 10.209, 7.052], [4.036, 1.54, 13.552], [7.97, 2.45, 10.688], [4.227, 5.432, 17.309], [2.07, 7.175, 22.493], [0.271, 6.831, 26.523], [0.265, 9.273, 26.585], [9.02, 2.885, 26.162], [2.016, 6.88, 24.565], [3.766, 6.83, 26.522], [2.017, 1.633, 24.581], [2.016, 8.126, 26.154], [8.968, 1.734, 18.972], [2.528, 9.775, 14.674], [9.017, 9.605, 24.772], [1.075, 1.28, 15.645], [5.519, 2.885, 26.162], [3.789, 0.491, 22.944], [5.538, 1.478, 22.476], [7.198, 5.574, 22.835], [3.7, 4.529, 21.158], [5.514, 6.884, 24.564], [3.705, 8.28, 22.377], [0.27, 5.468, 25.046], [2.017, 4.351, 24.765], [7.268, 9.273, 26.587], [0.268, 4.03, 26.581], [0.395, 0.708, 22.942], [9.017, 8.129, 26.155], [2.075, 1.151, 20.472], [4.195, 2.925, 22.25], [1.205, 6.097, 14.603], [7.308, 0.478, 22.933], [10.01, 3.237, 22.42], [8.745, 6.908, 22.372], [3.767, 10.72, 25.063], [3.826, 7.867, 18.472], [9.02, 6.881, 24.568], [0.308, 4.548, 21.231], [7.269, 10.721, 25.065], [5.519, 4.356, 24.768], [7.269, 1.588, 26.54], [2.018, 2.883, 26.163], [0.267, 10.72, 25.063], [9.021, 4.351, 24.763], [7.271, 5.467, 25.044], [0.271, 1.586, 26.539], [3.766, 9.271, 26.583], [9.052, 1.523, 22.426], [3.769, 1.585, 26.538], [0.312, 8.477, 14.333], [3.799, 5.728, 22.908], [3.146, 3.962, 19.277], [5.587, 1.143, 20.502], [5.519, 9.609, 24.775], [7.271, 4.03, 26.577], [5.518, 1.637, 24.581], [5.517, 8.127, 26.154], [2.171, 4.084, 16.086], [4.936, 7.231, 16.317], [5.865, 8.886, 20.037], [3.767, 5.467, 25.046], [2.017, 9.606, 24.772], [0.212, 5.893, 22.864], [9.018, 1.632, 24.582], [4.957, 10.672, 18.063], [7.266, 6.833, 26.518], [6.015, 4.188, 20.736], [2.199, 1.675, 22.459], [8.292, 2.728, 17.374], [2.541, 2.003, 17.728], [3.767, 4.028, 26.579], [6.058, 4.432, 13.946], [1.771, 8.094, 17.878], [5.381, 7.267, 22.522], [0.314, 3.183, 19.488], [8.743, 6.778, 15.182], [1.797, 5.968, 18.079], [2.381, 4.164, 13.083], [2.001, 5.937, 20.947], [0.419, 8.499, 22.286], [2.053, 8.242, 14.536], [8.836, 5.306, 20.996], [0.02, 7.822, 17.017], [9.53, 10.753, 20.751], [1.401, 4.506, 14.553], [6.796, 0.904, 15.707], [-0.209, 9.136, 20.794], [5.249, 7.478, 19.274], [7.132, 2.984, 22.791], [6.23, 7.034, 17.994], [8.476, 9.393, 15.882], [10.352, 3.791, 14.39], [5.989, 10.547, 19.259], [0.236, 0.874, 18.445], [9.393, 1.174, 14.359], [5.855, 8.886, 15.73], [9.586, 8.06, 15.575], [2.888, 7.604, 16.013], [7.805, 3.348, 14.512], [3.736, 1.45, 15.155], [2.814, 4.697, 17.694], [4.904, 2.91, 13.369], [4.975, 6.388, 20.627], [7.434, 4.084, 21.524], [9.075, 8.014, 20.588], [5.457, 6.006, 14.955], [2.24, 9.883, 17.224], [1.45, 1.877, 19.05], [1.969, 3.57, 21.822], [7.251, 2.564, 15.983], [9.4, 2.461, 13.47], [0.997, 8.793, 19.644], [4.46, 5.644, 12.442], [5.895, 3.46, 16.075], [8.264, 2.63, 20.598], [2.458, 0.828, 16.226]]}, "notes_on_the_results": {"note": "This is one small cell. Its step scatters from cell to cell by 0.6 to 1.2 V, depending on the layer, so only the mean of many is a prediction. A state's shares are as the DFT code divides it among the atoms, and another division would give other shares. In 27 of the 111 cells in the mean, cutting 3 bonds or fewer would part the two films. The other 84 have a mean shift of −0.61 ± 0.08 V."}, "run_times": ["melt and quench of 2 cells with the learned potential PET-MAD, 64 runs (186 atoms): 2,496 to 8,073 s each on 4 vCPUs (AMD EPYC, Intel Xeon).", "r²SCAN relaxation, 127 runs (186 atoms): 136 to 1,476 s each on 16 vCPUs (AMD EPYC, Intel Xeon).", "HSE06 single point, 4 runs (186 atoms): 783 to 1,793 s each on 16 vCPUs (AMD EPYC, Intel Xeon)."]}